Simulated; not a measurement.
{"formula": "Ca2ZnSi2O7", "space_group": "P-42_1m", "property": "relaxed structure and ground state", "method": {"name": "HSEsol", "program": "dft", "in_general": "The crystal is relaxed with density functional theory in a plane-wave PAW code, using HSEsol, a hybrid of PBEsol with a quarter of exact exchange at short range, with spin. DFT starts from a learned potential's guess (PET-MAD or PET-OMat) where that lies near the starting structure, and from the starting structure too where the guess goes far. A few collinear magnetic orders are tried wherever a moment survives, and the relaxation keeps the starting symmetry unless such an order lowers it. All this is at 0 K, for perfectly ordered crystals, without zero-point energy, spin–orbit coupling, a Hubbard U or long-range dispersion forces. Here r²SCAN relaxes each crystal first and searches its magnetic orders. HSEsol then relaxes it again on a coarser k-mesh, and its energy is corrected to the usual mesh by the change that r²SCAN shows between the two. In HSE06, where we tested it, that leaves an error of about 2 meV per atom in an insulator, and up to 20 in a metal. Where both functionals give a crystal no moments and a gap of over 0.15 eV, and r²SCAN shows that the coarser mesh displaces its structure, that is corrected in the same way.", "caveats": ["HSEsol keeps HSE06's screening length, which HSE06's authors chose partly by its agreement with 13 solids' measured band gaps, and this crystal may have been among them."]}, "values": {"volume_Å3_per_atom": 12.45, "density_g_per_cm3": 3.49, "formation_energy_eV_per_atom": -2.938, "band_gap_eV": 5.87, "least_direct_gap_eV": 6.21, "magnetic_order": "none"}, "structure": {"cell": {"a": 7.763, "c": 4.958}, "sites": [["Ca", "4e", 0.1682, 0.6682, 0.4966], ["Zn", "2a", 0, 0, 0], ["Si", "4e", 0.359, 0.859, 0.0659], ["O", "2c", 0, 0.5, 0.8158], ["O", "4e", 0.3584, 0.8584, 0.7451], ["O", "8f", 0.0826, 0.1849, 0.7796]], "relaxed_in": "HSEsol", "starting_structure": "a measured one from the Crystallography Open Database", "before_relaxation": {"space_group": "P-42_1m", "cell": {"a": 7.828, "c": 5.014}, "sites": [["Ca", "4e", 0.1678, 0.6678, 0.4939], ["Zn", "2a", 0, 0, 0], ["Si", "4e", 0.3607, 0.8607, 0.0606], ["O", "2c", 0, 0.5, 0.8229], ["O", "4e", 0.36, 0.86, 0.7449], ["O", "8f", 0.0818, 0.1885, 0.7847]]}}, "measured": ["Measured at an unlisted temperature: a = 7.828 Å and c = 5.014 Å (Louisnathan, Zeitschrift für Kristallographie 130, 427, 1969; COD 9008187). The relaxed volume is 2.8% smaller. In the measured cell, the relaxed fractional coordinates put every atom within 0.04 Å of its measured place."], "notes_on_the_results": {"notes": ["Relaxed Ca₂ZnSi₂O₇: space group P-42_1m, 24 atoms in the primitive cell, 12.45 Å³ per atom, 3.49 g/cm³", "Neighbours: Ca has 8 O at 2.37 to 2.69 Å. Zn has 4 O at 1.91 Å [ZnO₄ tetrahedron]. Si has 4 O (1 at 1.59, 2 at 1.62 and 1 at 1.66 Å) [SiO₄ tetrahedron, angles 101 to 118°]. O1 has 2 Si at 1.66 Å (139° apart) and 2 Ca at 2.43 Å. O2 has 1 Si at 1.59 Å and 3 Ca (1 at 2.42 and 2 at 2.69 Å). O3 has 1 Si at 1.62 Å, 1 Zn at 1.91 Å (Si–O–Zn 117°) and 2 Ca at 2.37 and 2.66 Å. The shortest Ca–Si distance is 2.99 Å, Zn–Si 3.01 Å, Si–Si 3.10 Å, Ca–Ca 3.69 Å and Ca–Zn 3.79 Å.", "Formation energy: −2.938 eV per atom, from fcc Ca (space group Fm-3m), hcp Zn (space group P6_3/mmc), Si (space group Fd-3m) and O₂ molecules.", "Magnetism: no moments.", "r²SCAN had relaxed the crystal to 12.69 Å³ per atom.", "Band gap (HSEsol): 5.87 eV, indirect, from Z to Γ. The least direct gap is 6.21 eV, at Γ. On this structure r²SCAN's gap is 4.79 eV, and its least direct gap is 5.07 eV."]}, "run_times": {"this_calculation": ["The learned potential PET-MAD, first guess at the structure, which DFT may not use (24 atoms): 10 s on 4 vCPUs (Intel Xeon).", "r²SCAN single point, 4 runs (24 atoms): from 8 s (12 k-points) to 22 s (128 k-points) on 4 vCPUs, summing to 69 s.", "r²SCAN relaxation (24 atoms, 45 k-points, 5 steps): 11 s on 16 vCPUs (Intel Xeon).", "HSEsol relaxation (24 atoms, 12 k-points, 8 steps): 3.9 min on 16 vCPUs (AMD EPYC).", "r²SCAN single point with band energies (24 atoms, 45 k-points, bands at 43 k-points): 10 s on 16 vCPUs (AMD EPYC).", "r²SCAN single point with band energies, 2 runs (24 atoms, 45 k-points): 15 s (bands at 7 k-points) and 19 s (bands at 13 k-points) on 4 vCPUs (AMD EPYC).", "HSEsol single point (24 atoms, 16 k-points): 36 s on 16 vCPUs (Intel Xeon).", "Together these used 84 vCPU-minutes."]}}